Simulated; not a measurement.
{"formula": "K2GeAs2", "space_group": "Ibam", "property": "point defect", "of": {"defect": "O on As's site"}, "method": {"name": "HSE06 supercell at one k-point, with the atoms held where r²SCAN+rVV10 left them after a search in PBEsol, and corrected for its size", "program": "VASP 6.6.1, with our DFT code for the band gap and the permittivities, and pydefect 0.10.1 for the correction"}, "notes": ["Charges from +1 to −1 were calculated, in a supercell of 50 atoms whose images lie 12.3 Å apart. There, at one mean-value k-point, away from Γ, VASP relaxed twelve defect structures with PBEsol, and then, with r²SCAN+rVV10, the best at each charge that the defect held. A relaxation stops, often at its first step in the second functional, once it is predicted to gain under 4 meV more in the first or 8 meV in the second, and that gain is counted. One that runs out of steps may have up to 50 meV left. The size correction (after Kumagai and Oba) uses a static permittivity of 7.2 to 16.5 by axis.", "Only the nearest neighbours are listed, so longer bonds may be left out."], "caution": "Some of these results are doubtful; see the notes after them.", "structure": {"cell": {"a": 6.957, "b": 13.291, "c": 6.528}, "sites": [["K", "8j", 0.1662, 0.3575, 0], ["Ge", "4a", 0, 0, 0.25], ["As", "8j", 0.1736, 0.1039, 0]], "relaxed_in": "r²SCAN+rVV10", "starting_structure": "a measured one from the Crystallography Open Database"}, "values": {"host_band_gap_eV": 1.57, "stable_charges": null, "transition_levels": [{"charges": "+1/-1", "above_valence_band_eV": null, "below_conduction_band_eV": null}]}, "ground_state": {"method": "r²SCAN+rVV10", "program": "our DFT code", "energy_above_hull_meV_per_atom": 0, "magnetic_order": "none"}, "notes_on_the_results": {"notes": ["VASP then ran HSE06 on two of the defect's structures and on the perfect cell, with the atoms held. Those are the states that were stable in r²SCAN or might become so, and the hybrid hasn't tested any other charge. The valence-band top is the perfect cell's highest level, moved by r²SCAN's step from its k-point to the true top, and the gap of 1.6 eV is HSE06's by our DFT code.", "As the Fermi level rises through the gap, the defect's charge seems to go from +1 to −1. (+1/−1) isn't settled: at a charge of 0, the search for a trapped electron found only one that has at most a quarter of its orbital on any one atom, and whose depth this method can't give. Such a carrier can still be a small polaron that one atom shares with its neighbours. By r²SCAN or r²SCAN+rVV10, with the self-interaction taken out, most that we examined had over two thirds of their orbital on seven atoms. Whatever that state's energy, the charges +1 and −1 cross 1.09 eV above the valence-band top and 0.49 eV below the conduction-band bottom, so the donor level is at least that deep. The charge of −1 may not be stable at all, since the state at a charge of 0 may lie lower.", "Counting from the valence-band top, the study from r²SCAN+rVV10's energies, in the same gap, has (+1/−1) unsettled at 0.95 eV.", "At a charge of +1, it has 2 Ge at 1.92 Å and 1 K at 3.08 Å, where As had 2 Ge at 2.46 Å and 5 K at 3.37 to 3.49 Å (of which 4 K are now 3.84 to 3.94 Å away), and lies 0.8 Å off the site. At a charge of −1, it has 1 Ge at 1.80 Å and 4 K at 2.64 to 3.38 Å, where As had 2 Ge at 2.46 Å and 5 K at 3.37 to 3.49 Å (of which 1 K is now 4.85 Å away and 1 Ge is now 3.22 Å away), and lies 1.2 Å off the site, and one K atom has moved 1.0 Å towards the defect's site.", "The remaining notes are on the crystal's structure and ground state.", "At its size, the gap in r²SCAN+rVV10 is typically 20 to 40% too narrow, by our tests, and can be under half the real one."], "on_the_method": {"known_error": "Twenty donors' levels were 0.13 eV from measured ones on average, but the eight deeper than 0.1 eV were 0.3 off and the worst 1.2."}}, "run_times": {"this_property": ["Our DFT code, r²SCAN single point, 2 runs (10 atoms): 6 s (32 k-points) and 16 s (128 k-points) on 4 vCPUs (AMD EPYC).", "Our DFT code, r²SCAN single point with band energies, 3 runs (10 atoms, 32 k-points): from 12 s (bands at 17 k-points) to 22 s (bands at 61 k-points) on 4 vCPUs (AMD EPYC), summing to 46 s.", "Our DFT code, HSE06 single point with band energies (10 atoms, 48 k-points, bands at 2 k-points): 22 min on 16 vCPUs (Intel Xeon).", "Our DFT code, r²SCAN single point with band energies (10 atoms, 75 k-points, bands at 4 k-points): 14 s on 4 vCPUs (Intel Xeon).", "Our DFT code, r²SCAN DFPT Γ-point phonons, permittivity and Born charges with their ground state (10 atoms, 75 k-points, further k-points of its own for the field's response): 53 s on 16 vCPUs (Intel Xeon).", "pydefect, finite-size charge corrections, 16 runs: 2 to 3 s each on 4 vCPUs, summing to 34 s.", "Its runs, timed or not, include those on the perfect crystal, and the semilocal search for the defect's structures."]}}